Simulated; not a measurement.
{"fragment": "CH3CCH", "formula": "C3H4", "face": "W(110)", "about": "Part of a network of reactions for the thermal atomic layer deposition of W on itself. The slab was cut from the crystal at rev-vdW-DF2's lattice (a = 3.172 Å), and is 6.7 Å thick, with its lowest 50% of atoms held. In rev-vdW-DF2's tests of this slab with Cl, CO and an adatom, a finer k-mesh than the energies' moved an energy of adsorption by up to 0.04 eV (2.1%), a wider cell (where the site was the same) by 0.010 eV (0.5%), and more held layers by 0.02 eV (0.8%), where the percentages are of those energies' mean size.", "method": "Plane-wave PAW DFT. rev-vdW-DF2 made the structures and vibrations, from starts that learned potentials proposed, and r²SCAN+rVV10, optB88-vdW and RPBE are single points on those structures. optB88-vdW is close kin to rev-vdW-DF2, so their agreement shows little, and RPBE has no dispersion, so it binds large fragments too weakly. A star marks what is adsorbed. Each fragment is alone in its cell on a clean face, where a film that grows is crowded and rough. Energies are electronic, with no zero-point energy unless they say so. The slab is W64, with its lowest 32 atoms held, in a cell of 1.14 nm² by 22.5 Å, with a dipole correction. Its k-mesh is 3×3 for structures and 3×3 for energies, which are extrapolated from a Gaussian smearing of 0.2 eV. Each energy had a search for lower electronic states. rev-vdW-DF2's also tested for a magnet, and the other methods have spin only where it found one. Free molecules and solids were relaxed in rev-vdW-DF2 too, in cells and meshes of their own, and each method has one cutoff for them and the slab. Atoms count as bonded within 1.22 times the sum of their covalent radii plus 0.1 Å, and hollows of different stacking aren't told apart. Wavenumbers are with the slab held still, so by the reduced mass the stretch of a bond to one of its atoms is too low, by up to about half where that atom is much the lighter.", "search": "The learned potential PET-MAD relaxed 112 starts, which were made by docking it at random sites. It then tried 64 changes to the lowest. Another learned potential relaxed 144 more starts. DFT relaxed 2 of the proposed structures.", "known_errors": ["Against 9 binding energies of H, O and small molecules on Ru, Rh and Ir, derived from measurements, the mean absolute error was 0.33 eV (29% of the mean size) in rev-vdW-DF2, 0.49 (43%) in r²SCAN+rVV10, 0.33 (29%) in optB88-vdW and 0.29 (25%) in RPBE. In rev-vdW-DF2, all of them were too strong. RPBE's error is mostly that of NH₃ and two alkanes, which it binds too weakly or not at all. In rev-vdW-DF2, 7 differences between them of over 0.2 eV (0.61 on average) were 25% off, and 100% had the right sign. So rev-vdW-DF2 missed our pass mark (0.2 eV and 25%, with differences under 50% off and 85% right in sign). Trends between faces are barely tested. No measured case had a halogen, a precursor or a large ligand, or was on Mo or a compound.", "A random 75 early fragments were searched again, about three times as hard and from another seed. In rev-vdW-DF2 that found a state over 0.1 eV lower (3% of a mean formation energy) in 6 of them, by at most 0.8 eV. The larger ones among them had had about 50 to 65 starts on PET-MAD, where later ones have 112."], "first_starts_that_became_something_else_on_PET-MAD": {"CH3CC* + H*": 2}, "adsorption_energy_eV": {"reaction": "CH3CCH(g) → CH3CCH*", "rev-vdW-DF2": -4.42, "r²SCAN+rVV10": -4.91, "optB88-vdW": -4.23, "RPBE": -3.52, "range": "1.39 eV, 33% of their mean size (0.68 eV without RPBE)", "signs": "agree"}, "formation_energy_eV": {"reaction": "3 CH4(g) → CH3CCH* + 4 H2(g)", "rev-vdW-DF2": 0.42, "r²SCAN+rVV10": 0.4, "optB88-vdW": 0.54, "RPBE": 1.45, "range": "1.05 eV, 149% of their mean size (0.14 eV without RPBE)", "signs": "agree"}, "desorption": {"about": "Whole, by detailed balance with an ideal gas, assuming that every collision sticks with no barrier, on 15 sites a nm². It may react sooner. The adsorbate's atoms vibrate harmonically on a rigid slab, with imaginary modes and those under 50 cm⁻¹ raised to that, which understates the entropy of what is loosely bound.", "°C": [200, 300, 400], "rev-vdW-DF2_zero_point_change_on_adsorbing_eV": 0.05, "free_energy_of_adsorption_at_10_Pa_eV": {"rev-vdW-DF2": [-3.09, -2.82, -2.55], "r²SCAN+rVV10": [-3.58, -3.3, -3.03], "optB88-vdW": [-2.9, -2.63, -2.36], "RPBE": [-2.19, -1.92, -1.65]}, "log10_rate_constant_per_s": {"rev-vdW-DF2": [-28.8, -20.7, -15.0], "r²SCAN+rVV10": [-34.0, -25.0, -18.7], "optB88-vdW": [-26.8, -19.1, -13.6], "RPBE": [-19.2, -12.8, -8.3], "range": [14.8, 12.2, 10.4], "range_without_RPBE": [7.2, 5.9, 5.1]}}, "in_rev-vdW-DF2": {"bonded": "C to 3 W (×2)", "bonds_to_the_slab_Å": {"C1–W(s)": [2.15, 2.3, 2.3], "C3–W(s)": [2.16, 2.32, 2.32]}, "own_bonds_Å": {"C1–H2": 1.1, "C1–C3": 1.44, "C3–C4": 1.52, "C4–H5": 1.1, "C4–H6": 1.1, "C4–H7": 1.1}, "bader_charge_e": -1.2, "bader_charges_e": {"C1": -0.7, "H2": 0.06, "C3": -0.63, "C4": 0.02, "H5": 0.02, "H6": 0.0, "H7": 0.02}, "work_function_eV": {"clean": 5.02, "with_it": 4.56}, "d_band_centre_of_the_bonded_atoms_when_clean_eV": 0.0, "largest_move_of_a_slab_atom_Å": 0.07, "wavenumbers_cm-1": "132 151 189 283 343 401 407 569 791 899 973 976 1125 1203 1343 1410 1414 2903 2923 2961 2991", "poses_and_their_eV_above_it_on_the_structures_mesh": [["C to 3 W (×2)", 0.0], ["C to 3 W (×2)", 0.61]], "structure_Å": "C1 0.00 0.00 1.53; H2 -0.42 0.29 2.51; C3 1.18 -0.83 1.57; C4 1.76 -1.24 2.91; H5 1.02 -1.82 3.48; H6 2.66 -1.87 2.80; H7 2.05 -0.35 3.48; W(s) 1.52 0.90 0.06; W(s) -0.34 -1.73 0.06; W(s) -1.26 0.89 0.03; W(s) 2.43 -1.72 0.05"}, "run_times": ["a search for a fragment's poses with the learned potential PET-MAD (71 atoms): 207 s on 16 vCPUs (AMD EPYC).", "relaxations with a learned potential, and not DFT (71 atoms): 18 s on one shared H100.", "rev-vdW-DF2 relaxation of a slab, 3 runs (64 to 71 atoms): 78 to 240 s each on 16 vCPUs (AMD EPYC, Intel Xeon).", "rev-vdW-DF2 single point on a slab, with a search for lower electronic states, 3 runs (64 to 71 atoms): 35 to 337 s each on 16 vCPUs (AMD EPYC).", "r²SCAN+rVV10 single point on a slab, with a search for lower electronic states, 2 runs (64 to 71 atoms): 139 to 196 s each on 16 vCPUs (AMD EPYC, Intel Xeon).", "optB88-vdW single point on a slab, with a search for lower electronic states, 2 runs (64 to 71 atoms): 44 to 75 s each on 16 vCPUs (AMD EPYC).", "RPBE single point on a slab, with a search for lower electronic states, 2 runs (64 to 71 atoms): 36 to 64 s each on 16 vCPUs (AMD EPYC).", "rev-vdW-DF2 force constants of an adsorbate by finite differences in the DFT code, 2 runs (71 atoms): 1,315 to 2,690 s each on 16 vCPUs (Intel Xeon)."]}